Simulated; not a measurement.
{"formula": "CsPdH", "space_group": "Cmcm", "property": "Bader charges", "method": {"name": "r²SCAN+rVV10, with Bader's analysis of the density", "program": "our DFT code", "known_error": "In our tests on over 100 crystals, our DFT code's and VASP's mean charges of an element differed by 0.01 e in the median, and by about 0.3 e at most, in perchlorates, where our DFT code's match a calculation with all the electrons."}, "notes": ["A Bader charge is not an oxidation state: in a salt it's usually smaller, and in an alloy it also counts how the atoms share the space.", "Our own script averages the atoms' charges, and gives any maximum of the density on a bond between two like atoms of a non-metal or metalloid to those atoms.", "The remaining notes are on the crystal's structure and ground state.", "The gap in r²SCAN+rVV10 is typically 20 to 30% too narrow, by our tests."], "values": {"mean_charges_e": {"Cs": 0.72, "Pd": -0.4, "H": -0.32}, "mean_basin_volumes_Å3": {"Cs": 38.8, "Pd": 29.2, "H": 8.3}}, "structure": {"cell": {"a": 6.077, "b": 9.229, "c": 5.451}, "sites": [["Cs", "4c", 0, 0.331, 0.25], ["Pd", "4a", 0, 0, 0], ["H", "4c", 0, 0.8838, 0.25]], "relaxed_in": "r²SCAN+rVV10", "starting_structure": "a calculated one from the Alexandria database"}, "ground_state": {"method": "r²SCAN+rVV10", "program": "our DFT code", "energy_above_hull_meV_per_atom": 0, "magnetic_order": "none"}, "run_times": {"this_property": ["Our DFT code, r²SCAN+rVV10 single point with Bader charges (6 atoms, 240 k-points): 18 s on 4 vCPUs (Intel Xeon)."]}}